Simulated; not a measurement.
{"formula": "Sr2Pd2Pt", "space_group": "C2/c", "property": "Bader charges", "method": {"name": "r²SCAN, with Bader's analysis of the density", "program": "our DFT code", "known_error": "In our tests on over 100 crystals, our DFT code's and VASP's mean charges of an element differed by 0.01 e in the median, and by about 0.3 e at most, in perchlorates, where our DFT code's match a calculation with all the electrons."}, "notes": ["A Bader charge is not an oxidation state: in a salt it's usually smaller, and in an alloy it also counts how the atoms share the space.", "Our own script averages the atoms' charges, and gives any maximum of the density on a bond between two like atoms of a non-metal or metalloid to those atoms.", "Electrons between the atoms, as in an electride, count as an atom's unless the density has a maximum there.", "The values leave out spin–orbit coupling."], "structure": {"cell": {"a": 9.655, "b": 5.755, "c": 8.528, "beta": 103.65}, "sites": [["Sr", "8f", 0.1509, 0.1343, 0.1532], ["Pd", "8f", 0.1268, 0.3731, 0.5014], ["Pt", "4e", 0, 0.6588, 0.25]], "relaxed_in": "r²SCAN", "starting_structure": "a calculated one from the Alexandria database"}, "values": {"mean_charges_e": {"Sr": 1.34, "Pd": -0.77, "Pt": -1.15}, "mean_basin_volumes_Å3": {"Sr": 18.7, "Pd": 24.1, "Pt": 29.5}}, "ground_state": {"method": "r²SCAN", "program": "our DFT code", "energy_above_hull_meV_per_atom": 65, "magnetic_order": "none"}, "notes_on_the_results": {"notes": ["The remaining notes are on the crystal's structure and ground state.", "Another structure of this formula, one from Alexandria in space group Immm, lies 27 meV per atom below the crystal."]}, "run_times": {"this_property": ["Our DFT code, r²SCAN single point with Bader charges (10 atoms, 405 k-points): 15 s on 16 vCPUs (Intel Xeon)."]}}